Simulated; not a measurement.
{"formula": "Ti4BN2", "space_group": "Cmcm", "property": "electric field gradients and quadrupole couplings", "method": {"name": "r²SCAN", "program": "dft", "known_error": "In our tests on 74 crystals, 83 quadrupole couplings of various elements lay typically 10% from the measured ones, and within 25% four times in five, though small ones can be far off."}, "notes": ["The gradients are for atoms at rest. Vzz is the tensor's principal value of largest size. A coupling is the size of eQVzz/h, for the isotope's tabulated quadrupole moment Q (Stone, IAEA, INDC(NDS)-0833, 2021). A site's number counts its element's sites in the structure's order."], "caution": "Some of these results are doubtful; see the notes after them.", "structure": {"cell": {"a": 3.047, "b": 9.879, "c": 10.212}, "sites": [["Ti", "4a", 0, 0, 0], ["Ti", "4c", 0, 0.4421, 0.25], ["Ti", "8f", 0, 0.2697, 0.6158], ["B", "4c", 0, 0.1064, 0.25], ["N", "8f", 0, 0.3642, 0.0632]], "relaxed_in": "r²SCAN", "starting_structure": "a calculated one from the Alexandria database"}, "values": {"sites": {"Ti1": {"Vzz_1e21_V_per_m2": 2.89, "asymmetry": 0.01, "isotope": "49Ti", "quadrupole_coupling_size_MHz": 17.2, "highest_NQR_line_MHz": 3.69}, "Ti2": {"Vzz_1e21_V_per_m2": 1.67, "asymmetry": 0.6, "isotope": "49Ti", "quadrupole_coupling_size_MHz": 10.0, "highest_NQR_line_MHz": 2.06}, "Ti3": {"Vzz_1e21_V_per_m2": -2.44, "asymmetry": 0.09, "isotope": "49Ti", "quadrupole_coupling_size_MHz": 14.5, "highest_NQR_line_MHz": 3.12}, "B": {"Vzz_1e21_V_per_m2": 0.43, "asymmetry": 0.52, "Vzz_axis": "along c", "isotope": "11B", "quadrupole_coupling_size_MHz": 0.425, "highest_NQR_line_MHz": 0.222}, "N": {"Vzz_1e21_V_per_m2": -0.91, "asymmetry": 0.22, "isotope": "14N", "quadrupole_coupling_size_MHz": 0.451, "highest_NQR_line_MHz": 0.363}}}, "ground_state": {"method": "r²SCAN", "program": "dft", "energy_above_hull_meV_per_atom": 26, "magnetic_order": "none"}, "notes_on_the_results": {"notes": ["By Löwdin's projections, B's p orbital along the axis of Vzz holds 0.97 electrons, and the two across it 0.95 each on average. These counts move charge from anions to cations, so they compare only between sites with like neighbours, and to about 0.03 electron. In our tests an imbalance of under 0.2 electron followed the gradient poorly.", "At Ti1, Ti2, Ti3 and N, a coarser mesh of k-points may change the gradient by up to a quarter, or by 0.04 × 10²¹ V/m² where it is small."]}, "run_times": {"this_property": ["r²SCAN single point with electric field gradients, 2 runs (14 atoms): 9 s (640 k-points) and 10 s (1,176 k-points) on 16 vCPUs (AMD EPYC).", "r²SCAN single point (14 atoms, 640 k-points): 9 s on 16 vCPUs (AMD EPYC).", "Together these used 7.5 vCPU-minutes."]}}